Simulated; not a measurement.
{"film": "amorphous Ga–Zn oxide (Ga:Zn = 5:1)", "defect": "one H in an oxygen vacancy", "series": "Single H atoms in oxygen vacancies in amorphous Ga–Zn oxide (Ga:Zn = 5:1), from site to site", "method": "Plane-wave PAW DFT in our DFT code, at the one k-point (¼, ¼, ¼) and at the film's own fixed lattice. r²SCAN found the structures, with the middle of a smooth cutoff at 330 eV in the searches and then at 540 eV. HSE06, DD-PBE0 and HISS are single points at those structures, at 510 eV. DD-PBE0 has 1/ε∞ = 0.309 of exact exchange, by the film's calculated ε∞, and HISS is a double range-separated hybrid. An even number of electrons was relaxed without spin, and then tested for a lower magnetic state in r²SCAN, but in the hybrids only at saddles with a narrow gap. \"HSE06, relaxed\" is no single point, but has each structure converged again in HSE06. At each charge DFT relaxed starting structures about the site, and for a full shell that stayed there a learned potential proposed more. The lowest form at the site was taken, which needn't be the lowest in the cell. Where hops were searched, it then settled, step by step, into any lower minimum that it reaches with its electrons kept, either over less than 0.2 eV or, if that minimum is no hop away, by a way no higher than its lowest hop. Values are for the settled form unless they say otherwise. Only forms with the H on metal were searched, and a hydroxyl beside trapped electrons may lie lower. Further electrons count as the defect's if a metal within 4.2 Å of the H has a good share of them, so their trap may be a new bond beside it. Some starts at −1 moved metals or an O by 1 to 3 Å to make room for one, and how fast such a form arises is unknown. The learned potential followed up only the first round of those starts, and only where that gave a new or lower form. A formation energy has the Fermi level at the conduction edge, counts O from ½O₂ and H from ½H₂ at rest, and has Kumagai and Oba's correction for a charge's images. A level (q/q′) is the Fermi level at which those charges tie. Levels are counted from the same method's conduction edge in the perfect cell, with its atoms at rest, so a negative one is in the gap and a positive one in the band. That edge is at Γ, from a 2×2×2 mesh. Electrons that spread over more than a quarter of the atoms are the band's, and give no value. Atoms' shares and charges, lengths and harmonic wavenumbers are r²SCAN's. A free energy adds the ideal gas and three modes for each atom that comes or goes, and no other change in the film's vibrations or edges. To see whether the glass itself had relaxed, each full shell's form was undone, with any missing O put back in the best of up to 25 holes. A form one hop away wasn't, and may include such a gain. It's the end of one of the lowest few hops, and others may end lower. In, Ga and Zn count as bonded to O within 2.65, 2.35 and 2.5 Å, and to H within 2.45, 2.2 and 2.25. A bond to O is broken or made if it passes that by 0.15 Å on both sides. Coordinates are in Å from the O, the vacant site, the H or the middle of two H.", "film's_making": "The film is modelled by 8 cubic, periodic and stoichiometric cells of 174 atoms, with no surface and no hydrogen of their own. A learned potential cooled each from a melt, at 10 K/ps from 1,900 to 700 K, at no pressure. r²SCAN relaxed the cells to zero pressure, though a cube keeps a shear stress of about 1 GPa, and aged them: it put a vacancy (neutral, and +2) or a proton at each O, or a hydride beside each metal atom, relaxed, undid that and relaxed again, and kept any form that was over 0.04 eV lower with no O–O or metal–metal bond. A wider search can still find lower ones. A sputtered or ALD film isn't made so, and its structure may differ.", "known_errors": "At 34 sites r²SCAN's search was repeated with twice the effort and another seed. Of their 60 forms, 49 kept their energy within 0.05 eV. Seven came out lower, by up to 0.4 eV (about 30% of r²SCAN's gap), and four higher, by up to 0.75. Forms in five compositions were relaxed again in cells eight times as large, in r²SCAN at the lower cutoff and with no new search. Some bare vacancies then gave their electrons to the band, and fell by 0.4 to 1.5 eV (30% of r²SCAN's gap or more), so the small cell can hold forms that a film wouldn't. They were all three neutral ones whose filled level lay within 0.3 eV of the conduction edge, three of 13 from there to 0.7, and seven of nine at +1 within 0.6, but none of 13 deeper forms. With electrons kept at the defect, 39 levels moved by 0.05 eV (root mean square; 4% of that gap), and 81 formation energies by 0.06, but 20 others, in which more than five atoms move over 0.5 Å, by 0.18 (15%). At the same structures, 16 r²SCAN levels differed in VASP by 0.04 eV, and 40 formation energies by 0.07 (root mean squares; 3 and 5% of the gap). From each method's conduction edge, 29 levels lay on average 0.57 eV higher in r²SCAN than in the RPA with G₀W₀'s edge, and 0.40 higher in HSE06 (19 and 14% of G₀W₀'s gap). DD-PBE0's and HISS's differed from the RPA's by 2 and 5% of it (root mean squares), though their gaps are 17% wider. Those tests were made before starts that rearrange the film were added at −1. With about twice the starts, that form's energy then stayed within 0.05 eV at 11 of 16 sites, fell at two, by up to 0.7 eV (about half of r²SCAN's gap), and rose at three, by up to 0.5. In cells eight times as large, 20 forms with two electrons trapped beside one H were relaxed again too. Five of the nine whose filled level lay over r²SCAN's conduction edge or within 0.3 eV of it gave them to the band, but none of 11 deeper ones. With their electrons kept, their levels moved by 0.05 eV (root mean square; 3% of r²SCAN's gap). ", "lab_check": "We found no measured thermodynamic level or formation energy of this defect in an amorphous film, so those and their trends with composition are unchecked. In crystalline ZnO, r²SCAN makes H on an O site a shallow donor, as is observed. Five of hydrogen's harmonic wavenumbers in crystalline ZnO and In₂O₃ were 5.3% from measured ones in r²SCAN (root mean square, with the stretches' anharmonicity taken out), which just misses our bar of 5%. This defect's two were 8% low and 5% high. HSE06's gap of amorphous InGaZnO₄ is 21% under measured ones, and DD-PBE0's and HISS's are 8 to 9% over.", "cell": {"atoms": "Ga60 Zn12 O102", "side_Å": 12.78, "film's_density_g/cm³": 5.2}, "site": "cell 4, site 169 (Ga3), an O that was chosen at random, apart from its cell's others, but its defect then led to a lower form of the cell, in which it needn't be a typical one", "that_O_in_the_perfect_film": {"its_metals_(and_how_many_O_each_has)": "Ga at 1.86 Å (4 O), Ga at 1.86 Å (4 O), Ga at 1.95 Å (5 O)", "Bader_charge_e": -1.31, "electron's_potential_energy_over_the_mean_at_O_eV": -0.09, "atoms_within_3.5_Å_xyz": "O 0.00 0.00 0.00; Ga 1.47 1.06 0.42; Ga -1.60 0.85 0.44; Ga -0.55 -1.78 0.57; O -2.27 -0.89 0.59; O -0.31 -1.27 2.49; O 2.80 0.11 -0.35; O 1.36 1.29 2.24; O 1.42 2.50 -0.77; O -1.37 1.65 2.11; Ga -0.02 0.45 3.12; O -0.99 -2.80 -1.17; O -2.57 1.75 -0.78"}, "cell's_gap_eV": {"r²SCAN": 2.34, "HSE06": 3.52, "DD-PBE0": 4.84, "HISS": 4.56, "HSE06, relaxed": 3.53}, "calculated_static_permittivity_in_the_correction": 11.0, "charges": [{"charge": "+1", "starting_structures": "29", "hydrogen_is": "H on metal", "hydrogen": [{"nearest_O_Å": 2.488, "its_metals": "Ga at 1.53 Å (3 O)", "Bader_charge_e": -0.35}], "from_the_chosen_site_Å": 0.76, "film's_change": {"furthest_move": "Zn by 0.99 Å", "move_over_0.5_Å": "2 Zn and 3 Ga", "bonds_broken": "3 Ga–O and 2 Zn–O", "bonds_made": "4 Ga–O and 2 Zn–O"}, "atoms_within_3.5_Å_xyz": "H 0.00 0.00 0.00; Ga -1.41 0.20 0.57; O 1.76 1.67 -0.55; Ga 2.14 0.84 1.09; O 2.68 -0.63 0.14; O -2.24 -1.47 0.81; O -1.48 0.83 2.36; O -2.67 1.10 -0.42; O 1.17 0.66 2.60; Ga 2.71 0.05 -1.60; O 1.39 0.28 -2.91; Ga -0.16 -0.34 3.36; Ga -1.21 -3.03 1.12; O -0.50 -2.08 2.76", "H's_wavenumbers_cm⁻¹": [2064, 622, 557], "formation_energy_eV": {"r²SCAN": 3.37, "HSE06": 3.53, "DD-PBE0": 4.09, "HISS": 4.04, "HSE06, relaxed": 3.55}, "of_which_the_images'_correction_in_r²SCAN_eV": 0.07, "to_add_for_a_free_energy_eV": {"for its O, against 0.2 bar of O₂": {"100 °C": -0.41}, "for its H, against 0.05 bar of H₂": {"100 °C": 0.31}, "note": "Those two gases can't be in equilibrium together. In H₂, water sets a far lower potential for O, which wasn't calculated."}}, {"charge": "0", "starting_structures": "11, of which 2 gave electrons to the conduction band", "hydrogen_is": "H on metal", "hydrogen": [{"nearest_O_Å": 2.615, "its_metals": "Ga at 1.52 Å (3 O)", "Bader_charge_e": -0.32}], "trapped_electrons": {"of_the_highest_filled_level": "Ga with 3 O has 25% (and gains 0.45 e), Ga with 4 O has 14% (and gains 0.21 e)", "closest_of_those_metals": "Ga–Ga at 2.69 Å, against 3.79 in the perfect film"}, "from_the_chosen_site_Å": 0.7, "film's_change": {"furthest_move": "Ga by 1.53 Å", "move_over_0.5_Å": "4 Ga, 1 Zn and 4 O", "bonds_broken": "7 Ga–O and 2 Zn–O", "bonds_made": "6 Ga–O and 1 Zn–O"}, "trapped_electrons'_Kohn–Sham_level_eV": {"r²SCAN": -0.57, "HSE06": -1.25, "DD-PBE0": -2.42, "HISS": -1.94, "HSE06, relaxed": -1.2}, "formation_energy_eV": {"r²SCAN": 4.64, "HSE06": 4.63, "DD-PBE0": 4.68, "HISS": 4.86, "HSE06, relaxed": 4.62}}, {"charge": "−1", "starting_structures": "57, of which 6 gave electrons to the conduction band, 5 trapped their charge elsewhere in the film and 5 went to another place or bonding", "hydrogen_is": "H on metal", "hydrogen": [{"nearest_O_Å": 2.396, "its_metals": "Ga at 1.54 Å (4 O)", "Bader_charge_e": -0.4}], "trapped_electrons": {"of_the_highest_filled_level": "Ga with 3 O has 19% (and gains 0.63 e), Ga with 3 O has 16% (and gains 0.60 e)", "closest_of_those_metals": "Ga–Ga at 2.40 Å, against 3.07 in the perfect film"}, "from_the_chosen_site_Å": 1.49, "film's_change": {"furthest_move": "Ga by 0.81 Å", "move_over_0.5_Å": "1 Ga and 1 O", "bonds_broken": "1 Ga–O", "bonds_made": "1 Ga–O and 1 Zn–O"}, "atoms_within_3.5_Å_xyz": "H 0.00 0.00 0.00; Ga -1.24 -0.64 0.66; O 1.91 1.43 -0.22; Ga 0.38 2.37 0.30; O -1.84 -1.71 -1.04; O -0.80 -2.46 1.08; O -1.06 -0.02 2.61; O -2.80 0.54 0.62; Ga -2.02 2.28 0.43; O 2.42 -0.27 1.99; O 2.85 -1.20 -0.84; Ga 3.24 0.11 0.41; O 0.66 2.38 2.26", "H's_wavenumbers_cm⁻¹": [2022, 706, 612], "trapped_electrons'_Kohn–Sham_level_eV": {"r²SCAN": -1.66, "HSE06": -2.45, "DD-PBE0": -3.64, "HISS": -3.19, "HSE06, relaxed": -2.45}, "formation_energy_eV": {"r²SCAN": 3.65, "HSE06": 3.26, "DD-PBE0": 2.79, "HISS": 3.17, "HSE06, relaxed": 3.23}, "of_which_the_images'_correction_in_r²SCAN_eV": 0.11, "to_add_for_a_free_energy_eV": {"for its O, against 0.2 bar of O₂": {"100 °C": -0.41}, "for its H, against 0.05 bar of H₂": {"100 °C": 0.32}, "note": "Those two gases can't be in equilibrium together. In H₂, water sets a far lower potential for O, which wasn't calculated."}}], "level_(+1/−1)_from_the_conduction_edge_eV": {"r²SCAN": 0.14, "HSE06": -0.14, "DD-PBE0": -0.65, "HISS": -0.43, "HSE06, relaxed": -0.16}, "stable_charge_at_the_conduction_edge,_before_any_hop": {"r²SCAN": "+1", "HSE06": "−1", "DD-PBE0": "−1", "HISS": "−1", "HSE06, relaxed": "−1"}, "those_methods_agree_on_it": false, "formation_energy_of_this_site's_vacancy_with_no_H,_before_any_settling_elsewhere,_by_charge_eV": {"+2": {"r²SCAN": 4.11, "HSE06": 4.43, "DD-PBE0": 5.5, "HISS": 5.35, "HSE06, relaxed": 4.47}, "0": {"r²SCAN": 3.32, "HSE06": 3.25, "DD-PBE0": 3.38, "HISS": 3.69, "HSE06, relaxed": 3.24}}, "energy_of_filling_it_from_H₂,_for_each_H,_with_electrons_at_the_conduction_edge_eV": {"from charge 0 to +1": {"r²SCAN": 0.05, "HSE06": 0.29, "DD-PBE0": 0.71, "HISS": 0.34, "HSE06, relaxed": 0.31}, "from charge +2 to +1": {"r²SCAN": -0.74, "HSE06": -0.9, "DD-PBE0": -1.41, "HISS": -1.31, "HSE06, relaxed": -0.92}}, "notes": ["Adding this defect and undoing it lowered the cell by 0.52 eV in r²SCAN, so the search began again from the lower cell, in which the chosen O may have moved, and all values are counted from that.", "At charge 0, in r²SCAN, the highest filled level lies over the conduction edge or within 0.6 eV of it, so in a larger cell the band may take its electrons.", "At charge 0, the program warns of unconfirmed_state in HSE06, DD-PBE0, HISS and relaxed HSE06."], "note_on_the_runs": "A run of rough relaxations has up to four, with the time of all and the steps of the longest.", "run_times": ["rough r²SCAN relaxations of a search, in our DFT code, 80 runs (174 atoms): 85 to 3,236 s each on 4 vCPUs (AMD EPYC, Intel Xeon).", "relaxations with a learned potential, and not DFT, 4 runs (174 atoms): 6 to 9 s each on one shared H100.", "r²SCAN relaxation and single point, in our DFT code, 2 runs (174 atoms): 320 to 745 s each on 8 vCPUs (AMD EPYC, Intel Xeon).", "rough r²SCAN relaxations of a search, in our DFT code, 9 runs (174 atoms): 10 to 34 s each on one H100.", "r²SCAN relaxation and single point, in our DFT code, 3 runs (174 atoms): 12 to 17 s each on one H100.", "single points in HSE06, DD-PBE0, HISS, with the search for lower states, in our DFT code, 4 runs (174 atoms): 36 to 187 s each on one H100.", "HSE06 relaxation and single point, in our DFT code, 4 runs (174 atoms): 21 to 65 s each on one H100.", "r²SCAN force constants by finite differences, in our DFT code, 3 runs (174 atoms): 279 to 453 s each on 8 vCPUs (AMD EPYC 9755).", "the molecule O₂ in each method, in our DFT code (2 atoms): 44 s on one H200.", "the molecule H₂ in each method, in our DFT code (2 atoms): 41 s on one H200.", "rough r²SCAN relaxations of a search, in our DFT code (174 atoms): 8 s on one H200.", "single points in r²SCAN, HSE06, DD-PBE0, HISS, with the search for lower states, in our DFT code (174 atoms): 120 s on one H100.", "single points in HSE06, with the search for lower states, in our DFT code (174 atoms): 37 s on one H100.", "r²SCAN relaxation and single point, in our DFT code (174 atoms): 11 s on one H200."]}